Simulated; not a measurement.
{"material": "SnS₂ on In₂Se₃-oct", "family": "stacked monolayers of unlike semiconductors", "design": {"first": "In2Se3-oct", "second": "SnS2"}, "what": "The band offsets of one monolayer on another. The barrier for an electron is the second sheet's conduction edge less the first's, and for a hole the first's valence edge less the second's. Where a sheet's two faces are of different elements, the one named last faces the other sheet. A polar sheet's free structure may be given either way up. No sheet's stability was tested. Structures are Cartesian, in Å.", "method": "Each free sheet is relaxed in r²SCAN+rVV10 within its structure type, after a rough relaxation in PBEsol. Its band edges against the vacuum are HSE06's, with r²SCAN's shift by spin–orbit coupling. A slightly strained common cell, relaxed in r²SCAN+rVV10, adds the dipole that joining makes. It stands for a twisted or incommensurate stack, on which the spacing and binding depend. The sheets' mixing of states and screening of each other are left out, as are excitons, and an alloy is one ordered cell. All is in VASP, without spin polarisation.", "check_against_measurements": {"summary": "No barrier for electrons was scored against a measurement in this family. Five between dichalcogenides of Mo, W or Pt were missed by 0.07 eV on average (Baranowski 2017, Li 2021, Catanzaro 2023, Zhao 2024, Zhang 2025). The one that was found for another sheet, from MoS₂ into BN, is converted from two measurements for holes that disagree (Xing 2020, Huberich 2026), and the calculation is 1.3 eV under their mean. The barrier for holes failed its check, mostly through doubtful measurements that it missed by up to 2.8 eV, as from WSe₂ into SnS₂ (Zribi 2019). It was 0.4 to 0.5 eV too small into BN from three dichalcogenides (Ulstrup 2019, Sushko 2020, Magorrian 2022), and 0.4 too large from MoSe₂ into PbI₂ (Xiao 2020). From WS₂ into GaS it is 0.97 eV, against 0.58 for stoichiometric GaS and 0.92 for a sulphur-poor film (Lu 2021). The least change below is a guess from those misses. No binding energy was checked.", "properties": {"barrier for electrons": {"bar": "unchecked", "least_change_taken_as_resolved": "0.6 eV"}}, "failed": {"barrier for holes": "an error in a change of 1.12 eV, against a bar of 0.35 and 1.07 for predicting no change, mostly through three doubtful measurements among nine"}}, "caution": "Some of these results are doubtful; see the notes after them.", "first": {"name": "In2Se3-oct", "formula": "In2Se3", "structure_type": "the polar α form, whose octahedral In is nearer the other sheet for oct, and whose tetrahedral In for tet", "edges_against_the_facing_vacuum_eV": {"r2SCAN": {"valence": -6.705, "conduction": -5.499}, "HSE06": {"valence": -6.989, "conduction": -5.432}, "HSE06_with_spin_orbit_shift": {"valence": -6.934, "conduction": -5.43}}, "edges_in_this_cell's_zone": ["Γ", "Γ"], "gap_eV": 1.504, "least_direct_gap_eV": 1.504, "vacuum_rise_from_far_to_facing_side_eV": 1.433, "before_relaxing": {"symbols": ["Se", "In", "Se", "In", "Se"], "cell": [[4.0348, 0.0, 0.0], [-2.0174, 3.494239, 0.0], [0.0, 0.0, 20.217328]], "positions": [[0.0, 0.0, 7.0], [0.0, 2.329493, 8.199109], [0.0, 2.329493, 10.819109], [2.0174, 1.164746, 12.018218], [0.0, 0.0, 13.217328]]}, "relaxed": {"symbols": ["Se", "In", "Se", "In", "Se"], "cell": [[4.032916, 0.0, 0.0], [-2.016458, 3.492607, 0.0], [0.0, 0.0, 20.744168]], "positions": [[0.0, 0.0, 7.0], [-0.0, 2.328405, 8.237844], [-0.0, 2.328405, 10.748834], [2.016458, 1.164202, 12.42927], [0.0, 0.0, 13.744168]]}}, "second": {"name": "SnS2", "formula": "SnS2", "structure_type": "octahedra, like CdI₂", "edges_against_the_facing_vacuum_eV": {"r2SCAN": {"valence": -7.094, "conduction": -5.125}, "HSE06": {"valence": -7.396, "conduction": -4.936}, "HSE06_with_spin_orbit_shift": {"valence": -7.391, "conduction": -4.934}}, "edges_in_this_cell's_zone": ["0.28 Å⁻¹ from Γ", "M"], "gap_eV": 2.457, "least_direct_gap_eV": 2.74, "vacuum_rise_from_far_to_facing_side_eV": 0.0, "before_relaxing": {"symbols": ["S", "Sn", "S"], "cell": [[3.4892, 0.0, 0.0], [-1.7446, 3.021736, 0.0], [0.0, 0.0, 16.753491]], "positions": [[-0.0, 2.014491, 7.0], [0.0, 0.0, 8.376745], [1.7446, 1.007245, 9.753491]]}, "relaxed": {"symbols": ["S", "Sn", "S"], "cell": [[3.656027, 0.0, 0.0], [-1.828014, 3.166213, 0.0], [0.0, 0.0, 16.933342]], "positions": [[-0.0, 2.110808, 7.0], [-0.0, 0.0, 8.466671], [1.828014, 1.055404, 9.933342]]}}, "alignment": "type I, with both carriers lowest in In₂Se₃-oct", "barriers_from_first_into_second_eV": {"electron": 0.465, "hole": 0.487}, "stack": {"principal_strains": [[0.0141, 0.0141], [-0.0135, -0.0135]], "spacing_A": 3.45, "rigid_binding_meV_per_A2": 12.26, "rise_of_second_sheet_by_the_dipole_eV": -0.031, "before_relaxing": {"symbols": ["Se", "In", "Se", "In", "Se", "Se", "In", "Se", "In", "Se", "Se", "In", "Se", "In", "Se", "Se", "In", "Se", "In", "Se", "Se", "In", "Se", "In", "Se", "Se", "In", "Se", "In", "Se", "Se", "In", "Se", "In", "Se", "S", "Sn", "S", "S", "Sn", "S", "S", "Sn", "S", "S", "Sn", "S", "S", "Sn", "S", "S", "Sn", "S", "S", "Sn", "S", "S", "Sn", "S", "S", "Sn", "S"], "cell": [[10.820113, 0.0, 0.0], [-5.410057, 9.370492, 0.0], [0.0, 0.0, 27.01651]], "positions": [[6.955787, 1.338642, 7.0], [4.637191, 0.892428, 8.237844], [4.637191, 0.892428, 10.748834], [5.410057, 3.123498, 12.42927], [6.955787, 1.338642, 13.744168], [6.182921, 5.354567, 7.0], [3.864325, 4.908353, 8.237844], [3.864325, 4.908353, 10.748834], [4.637191, 7.139423, 12.42927], [6.182921, 5.354567, 13.744168], [3.091461, 2.677284, 7.0], [0.772865, 2.23107, 8.237844], [0.772865, 2.23107, 10.748834], [1.54573, 4.462139, 12.42927], [3.091461, 2.677284, 13.744168], [0.0, 0.0, 7.0], [3.09146, 8.924278, 8.237844], [3.09146, 8.924278, 10.748834], [9.274383, 1.784856, 12.42927], [0.0, 0.0, 13.744168], [2.318595, 6.693209, 7.0], [-1e-06, 6.246995, 8.237844], [-1e-06, 6.246995, 10.748834], [0.772865, 8.478065, 12.42927], [2.318595, 6.693209, 13.744168], [-0.772866, 4.015925, 7.0], [7.728652, 3.569711, 8.237844], [7.728652, 3.569711, 10.748834], [-2.318596, 5.800781, 12.42927], [-0.772866, 4.015925, 13.744168], [-1.545731, 8.031851, 7.0], [-3.864327, 7.585637, 8.237844], [-3.864327, 7.585637, 10.748834], [2.318596, 0.446214, 12.42927], [-1.545731, 8.031851, 13.744168], [-1.493353, 5.375829, 20.01651], [-3.296705, 6.416995, 18.549839], [7.523408, 4.334663, 17.083168], [2.113351, 5.375829, 20.01651], [0.309999, 6.416995, 18.549839], [0.309999, 4.334663, 17.083168], [5.720055, 5.375829, 20.01651], [3.916704, 6.416995, 18.549839], [3.916703, 4.334663, 17.083168], [0.309999, 2.252332, 20.01651], [-1.493352, 3.293497, 18.549839], [9.32676, 1.211165, 17.083168], [3.916703, 2.252332, 20.01651], [2.113352, 3.293497, 18.549839], [2.113351, 1.211165, 17.083168], [7.523408, 2.252332, 20.01651], [5.720056, 3.293497, 18.549839], [5.720056, 1.211165, 17.083168], [-3.296706, 8.499327, 20.01651], [0.31, 0.17, 18.549839], [5.720055, 7.45816, 17.083168], [0.309998, 8.499327, 20.01651], [3.916704, 0.17, 18.549839], [-1.493354, 7.45816, 17.083168], [3.916703, 8.499327, 20.01651], [7.523409, 0.17, 18.549839], [2.113351, 7.45816, 17.083168]]}, "relaxed": {"symbols": ["Se", "In", "Se", "In", "Se", "Se", "In", "Se", "In", "Se", "Se", "In", "Se", "In", "Se", "Se", "In", "Se", "In", "Se", "Se", "In", "Se", "In", "Se", "Se", "In", "Se", "In", "Se", "Se", "In", "Se", "In", "Se", "S", "Sn", "S", "S", "Sn", "S", "S", "Sn", "S", "S", "Sn", "S", "S", "Sn", "S", "S", "Sn", "S", "S", "Sn", "S", "S", "Sn", "S", "S", "Sn", "S"], "cell": [[10.820113, 0.0, 0.0], [-5.410057, 9.370492, 0.0], [0.0, 0.0, 27.106161]], "positions": [[6.9567, 1.338493, 7.001474], [4.638195, 0.893601, 8.207098], [4.638075, 0.894399, 10.722403], [5.409768, 3.12465, 12.394336], [6.966517, 1.339101, 13.68481], [6.183075, 5.354657, 7.0], [3.8654, 4.907518, 8.206623], [3.865528, 4.907489, 10.722006], [4.643186, 7.14034, 12.392334], [6.179532, 5.357193, 13.693417], [3.091234, 2.677042, 7.001129], [0.773458, 2.231484, 8.207132], [0.772966, 2.231223, 10.725521], [1.54482, 4.455518, 12.390293], [3.093143, 2.676235, 13.692111], [0.000279, 0.000403, 7.003163], [3.09136, 8.923828, 8.207156], [3.092553, 8.923753, 10.724294], [9.275734, 1.781804, 12.392962], [0.001009, 0.000655, 13.692797], [2.318841, 6.692929, 7.002369], [-0.000113, 6.246916, 8.207541], [-0.000222, 6.246411, 10.722506], [0.778436, 8.480908, 12.386188], [2.319678, 6.679041, 13.670518], [-0.772924, 4.015292, 7.002706], [7.727397, 3.57028, 8.206801], [7.727463, 3.569677, 10.722845], [-2.322766, 5.797993, 12.388751], [-0.783401, 4.014592, 13.680789], [-1.545713, 8.032441, 7.002815], [-3.864449, 7.584771, 8.207192], [-3.8647, 7.58543, 10.723698], [2.312545, 0.453117, 12.390964], [-1.545027, 8.044183, 13.663595], [-1.491392, 5.369498, 20.103409], [-3.297488, 6.414848, 18.616839], [7.529528, 4.327992, 17.127476], [2.120176, 5.376741, 20.101722], [0.313949, 6.416527, 18.627477], [0.325879, 4.339173, 17.135629], [5.723183, 5.375565, 20.099634], [3.91799, 6.418616, 18.612926], [3.922703, 4.340781, 17.125173], [0.306632, 2.250108, 20.095649], [-1.491874, 3.292894, 18.61079], [9.319486, 1.215897, 17.124136], [3.912792, 2.258984, 20.10388], [2.115213, 3.291685, 18.612491], [2.109435, 1.204085, 17.125704], [7.521627, 2.252667, 20.098529], [5.72038, 3.293779, 18.611788], [5.702204, 1.210121, 17.136997], [-3.302653, 8.500133, 20.100349], [0.306477, 0.169169, 18.605702], [5.719331, 7.45424, 17.123797], [0.309777, 8.503147, 20.106161], [3.912742, 0.169942, 18.622218], [-1.490811, 7.444545, 17.151084], [3.918822, 8.498625, 20.097589], [7.521557, 0.173215, 18.617985], [2.108299, 7.474436, 17.143309]]}}, "notes_on_the_results": {"warnings": ["One barrier is too near zero for this method to settle the type of alignment."]}, "run_times": ["r²SCAN+rVV10 relaxation of a free sheet in VASP, on 8×8 k-points (5 atoms): 721 s on 16 vCPUs (AMD EPYC).", "r²SCAN and HSE06 bands of a free sheet in VASP, on 12×12 k-points (5 atoms): 525 s on 16 vCPUs (Intel Xeon).", "r²SCAN bands of a free sheet with spin–orbit coupling in VASP, on 24×24 k-points (5 atoms): 746 s on 16 vCPUs (AMD EPYC).", "r²SCAN+rVV10 relaxation of a free sheet in VASP, on 9×9 k-points (3 atoms): 256 s on 16 vCPUs (AMD EPYC).", "r²SCAN and HSE06 bands of a free sheet in VASP, on 18×18 k-points (3 atoms): 174 s on 16 vCPUs (Intel Xeon).", "r²SCAN bands of a free sheet with spin–orbit coupling in VASP, on 36×36 k-points (3 atoms): 240 s on 16 vCPUs (Intel Xeon).", "r²SCAN+rVV10 search for the stack's spacing in VASP, on 2×2 k-points (62 atoms): 722 s on 60 vCPUs (AMD EPYC).", "r²SCAN+rVV10 relaxation of the stack in VASP, on 2×2 k-points (62 atoms): 1,119 s on 60 vCPUs (AMD EPYC).", "r²SCAN+rVV10 energy and dipole of the stack in VASP, on 2×2 k-points (62 atoms): 473 s on 60 vCPUs (AMD EPYC).", "r²SCAN+rVV10 energy and dipole of the stack's lower sheet in VASP, on 2×2 k-points (35 atoms): 274 s on 60 vCPUs (AMD EPYC).", "r²SCAN+rVV10 energy and dipole of the stack's upper sheet in VASP, on 2×2 k-points (27 atoms): 296 s on 60 vCPUs (Intel Xeon)."]}